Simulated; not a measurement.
{"series": "Loss of C4H6 from M(MeCp)(C4H6) as a neutral molecule, in the gas", "what_changes": "the central atom, M", "about": "These values are gathered from the members' own records, and the series may have further members that aren't given here. A pair of members is compared in the methods that have both. The methods disagree on it if two put it in opposite orders, each by more than any stated margin, and it's otherwise too close to tell if one is within that margin. Signs are counted likewise. A percentage is null where the mean size is within the margin. Agreement between methods doesn't show that they're right.", "quantities": [{"quantity": "the reaction's enthalpy at 298 K, in kJ/mol", "methods_and_checks": ["Single points, in Gaussian bases, on PBE0-D3(BJ) structures, with shared vibrational and spin–orbit terms. CCSD(T) is in a triple-zeta basis, with MP2's correction to quadruple zeta. A member may never have been made. The check that follows covers only the members that are marked as within it. On 25 measured binding enthalpies of neutral ligands (mostly CO on transition metals, and amines and ethers on group 13), ωB97M-V is off by a mean of 13 kJ/mol (12%), and misses the marks that were set beforehand."], "members": [{"member": "Co(MeCp)(C4H6)", "note": "ωB97M-V's reaction energy is 90 kJ/mol below CCSD(T)'s 328 (both electronic), so the main value is unsure. CCSD(T) is unsure for Co(MeCp)(C4H6), whose T1 diagnostic is 0.044. The DFT code warned of Co(MeCp) in CCSD(T) (reference not lowest), so that method's value is less sure. Its own record has more doubts.", "ωB97M-V": 227.6, "PBE0-D3(BJ)": 240.5, "r²SCAN-D4": 316.1, "ωB97M(2)": 427.5, "CCSD(T)": 317.6}, {"member": "Rh(MeCp)(C4H6)", "note": "ωB97M-V's reaction energy is 46 kJ/mol below CCSD(T)'s 367 (both electronic), so the main value is unsure.", "ωB97M-V": 310.6, "PBE0-D3(BJ)": 329.7, "r²SCAN-D4": 350.1, "ωB97M(2)": 371.6, "CCSD(T)": 356.9}, {"member": "Ir(MeCp)(C4H6)", "ωB97M-V": 454.0, "PBE0-D3(BJ)": 463.6, "r²SCAN-D4": 448.9, "ωB97M(2)": 493.7, "CCSD(T)": 465.4}], "agreement": {"margin": 4.0, "all methods": {"on_each_member's_sign": {"agree": 3, "disagree": 0}, "on_each_pair's_order": {"agree": 2, "disagree": 1}}, "PBE0-D3(BJ) against ωB97M-V": {"on_each_member's_sign": {"agree": 3, "disagree": 0}, "on_each_pair's_order": {"agree": 3, "disagree": 0}, "mean_difference": 13.9, "mean_absolute_difference_as_percent_of_the_mean_size": 4.2, "mean_absolute_difference_in_changes_between_members_as_percent_of_their_mean_size": 4.2}, "r²SCAN-D4 against ωB97M-V": {"on_each_member's_sign": {"agree": 3, "disagree": 0}, "on_each_pair's_order": {"agree": 3, "disagree": 0}, "mean_difference": 41.0, "mean_absolute_difference_as_percent_of_the_mean_size": 13.4, "mean_absolute_difference_in_changes_between_members_as_percent_of_their_mean_size": 41.3}, "ωB97M(2) against ωB97M-V": {"on_each_member's_sign": {"agree": 3, "disagree": 0}, "on_each_pair's_order": {"agree": 2, "disagree": 1}, "mean_difference": 100.0, "mean_absolute_difference_as_percent_of_the_mean_size": 30.3, "mean_absolute_difference_in_changes_between_members_as_percent_of_their_mean_size": 70.8}, "CCSD(T) against ωB97M-V": {"on_each_member's_sign": {"agree": 3, "disagree": 0}, "on_each_pair's_order": {"agree": 3, "disagree": 0}, "mean_difference": 49.2, "mean_absolute_difference_as_percent_of_the_mean_size": 14.9, "mean_absolute_difference_in_changes_between_members_as_percent_of_their_mean_size": 34.7}}}]}